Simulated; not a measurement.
{"formula": "Rb2NaYBr6", "space_group": "P2_1/c", "property": "spin–orbit splittings at the band edges", "method": {"name": "r²SCAN with spin–orbit coupling", "program": "dft", "known_error": "In our tests on 11 semiconductors with no atom heavier than tellurium, r²SCAN's split-off energies were typically 5% under the measured ones (in Carrier and Wei, arXiv:cond-mat/0403409), while its gaps are usually too narrow, and its spin splittings have had only one test against measurement (Sakano et al., arXiv:1205.3005)."}, "notes": ["The bands, and so the gap, were made self-consistent with spin–orbit coupling, with no atom moved.", "The crystal has an inversion, which with time reversal keeps every level twofold, so no band's spins are split.", "The remaining notes are on the crystal's structure and ground state.", "The gap of a halide in r²SCAN+rVV10 is typically 25 to 35% too narrow, by our tests."], "caution": "The crystal's structure or ground state is in some doubt; see the notes after the results.", "values": {"r²SCAN_gap_without_the_coupling_eV": 4.96, "r²SCAN_gap_with_the_coupling_eV": 4.84, "valence_top_at": "Γ", "conduction_bottom_at": "Γ", "valence_spin_splitting_meV": 0, "valence_spin_splitting_coefficient_α_eV_Å": 0, "conduction_spin_splitting_meV": 0, "conduction_spin_splitting_coefficient_α_eV_Å": 0}, "structure": {"cell": {"a": 7.619, "b": 7.984, "c": 13.381, "beta": 124.28}, "sites": [["Rb", "4e", 0.2274, 0.0689, 0.75], ["Na", "2a", 0, 0, 0], ["Y", "2d", 0.5, 0, 0.5], ["Br", "4e", 0.1608, 0.1929, 0.4599], ["Br", "4e", 0.2719, 0.7062, 0.462], ["Br", "4e", 0.3331, 0.0104, 0.2543]], "relaxed_in": "r²SCAN+rVV10", "starting_structure": "a calculated one from the Open Quantum Materials Database"}, "ground_state": {"method": "r²SCAN+rVV10", "program": "dft", "energy_above_hull_meV_per_atom": 0, "magnetic_order": "none"}, "notes_on_the_results": {"notes": ["Without the coupling, neither edge is a threefold level that lies clear of the other bands, so no split-off energy is given.", "The remaining notes are on the crystal's structure and ground state.", "Learned potentials relaxed some other structures of this formula and put them higher, and DFT didn't calculate them, so one may still be lower."]}, "run_times": {"this_property": ["r²SCAN single point (20 atoms, 18 k-points): 8 s on 4 vCPUs (AMD EPYC).", "r²SCAN single point (20 atoms, 60 k-points): 12 s on 16 vCPUs (Intel Xeon).", "r²SCAN single point with band energies, 2 runs (20 atoms, 18 k-points): 11 s (bands at 34 k-points) and 13 s (bands at 67 k-points) on 16 vCPUs (AMD EPYC).", "r²SCAN+SOC single point with band energies (20 atoms, 18 k-points, with a search for the band edges over many further k-points): 17 s on 16 vCPUs (AMD EPYC).", "Together these used 15 vCPU-minutes."]}}